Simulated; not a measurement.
{"formula": "MgIrGa5", "space_group": "P4/mmm", "property": "Mössbauer parameters", "of": {"nucleus": "193Ir"}, "method": {"name": "r²SCAN", "program": "dft", "known_error": "These runs use's own PAW data, which differ from the ground state's."}, "notes": ["Spin–orbit coupling is left out, which can move the gradients at and beside Ir. In our tests it moved some heavy elements' by next to nothing, and Bi's in Bi₂Se₃ by over half."], "caution": "The crystal's structure or ground state is in some doubt; see the notes after the results.", "structure": {"cell": {"a": 4.518, "c": 5.794}, "sites": [["Mg", "1a", 0, 0, 0], ["Ir", "1b", 0, 0, 0.5], ["Ga", "1c", 0.5, 0.5, 0], ["Ga", "4i", 0, 0.5, 0.2786]], "relaxed_in": "r²SCAN", "starting_structure": "a guess, made by putting other elements into a known structure and scaling its cell"}, "values": {"sites": {"Ir": {"isomer_shift_mm_per_s": -0.2, "quadrupole_splitting_mm_per_s": 1.6, "Vzz_1e21_V_per_m2": 10.3, "asymmetry": 0, "Vzz_axis": "along c (towards a neighbouring Mg)"}}}, "ground_state": {"method": "r²SCAN", "program": "dft", "energy_above_hull_meV_per_atom": 68, "magnetic_order": "none"}, "notes_on_the_results": {"notes": ["The parameters are for atoms at rest. Velocities are for the γ ray of 73 keV. The splitting has the sign of eQVzz, for the ground level's tabulated quadrupole moment Q of +751 mb (Stone, IAEA, INDC(NDS)-0833, 2021).", "By Löwdin's projections in the DFT code, Ir's d orbitals hold 8.15 electrons, and dxy + dx²−y² − (dxz + dyz)/2 − dz² is −0.05, with z along the axis of Vzz. These counts move charge from anions to cations, so they compare only between sites with like neighbours, and to about 0.03 electron. A positive imbalance makes Vzz more positive, but uneven p orbitals, which aren't counted, often outweigh it.", "The isomer shift is against Ir metal, from the density at the nucleus by a straight line that is fitted to the measured shifts of 7 sites. So few sites make the known error itself unsure, and five of them are complex ions, which we calculated in salts of our own choice.", "The remaining notes are on the crystal's structure and ground state.", "The crystal's relaxation moved far from the starting structure."]}, "run_times": {"this_property": ["r²SCAN single point with electric field gradients (7 atoms, 3,240 k-points): 68 s on 4 vCPUs (Intel Xeon).", "r²SCAN single point with electric field gradients on a coarser k-mesh as a check (7 atoms, 1,568 k-points): 18 s on 4 vCPUs (Intel Xeon).", "r²SCAN single point (7 atoms, 720 k-points): 17 s on 4 vCPUs (AMD EPYC).", "Together these used 6.9 vCPU-minutes."]}}